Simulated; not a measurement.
{"formula": "CsRb3Cl4", "space_group": "Pm-3m", "property": "refractive index and optical absorption", "method": {"name": "r²SCAN+rVV10 by independent particles, moved to HSE06's gap, without excitons, local fields, phonons or spin–orbit coupling", "program": "dft", "known_error": "In our tests on 54 crystals with direct gaps over 1.2 eV, it missed the refractive index measured below the gap by 3% on average, while Abbe numbers were about a quarter too high, and absorption near the edge was often only half the measured."}, "notes": ["The onsets rest on HSE06's gap, which is too narrow in such halides, and leave out excitons, which lower a real edge and so take back part of that error. In our tests on five, that gap lay from 1.5 eV under the measured edge of absorption to 0.3 above it.", "The remaining notes are on the crystal's structure and ground state.", "The gap of a halide in r²SCAN+rVV10 is typically 25 to 35% too narrow, by our tests."], "caution": "Some of these results are doubtful; see the notes after them.", "values": {"refractive_index_at_long_wavelengths": 1.55, "electronic_permittivity": 2.41, "refractive_index_at_589_nm": 1.57, "abbe_number": 50, "onset_of_direct_absorption_at_1_per_μm_eV": 6.3, "onset_above_band_gap_eV": 0.21, "onset_of_direct_absorption_at_10_per_μm_eV": 7.01, "direct_absorption_at_589_nm_per_μm": 0, "efficiency_of_an_ideal_solar_cell_0.5_μm_thick_by_direct_absorption_percent": 0.0}, "structure": {"cell": {"a": 6.662}, "sites": [["Cs", "1a", 0, 0, 0], ["Rb", "3c", 0, 0.5, 0.5], ["Cl", "1b", 0.5, 0.5, 0.5], ["Cl", "3d", 0.5, 0, 0]], "relaxed_in": "r²SCAN+rVV10", "starting_structure": "a calculated one from the Open Quantum Materials Database"}, "ground_state": {"method": "r²SCAN+rVV10", "program": "dft", "energy_above_hull_meV_per_atom": 26, "magnetic_order": "none"}, "notes_on_the_results": {"notes": ["Every transition is moved up by 0.82 eV, which makes the least direct gap 6.09 eV, as in HSE06. That is also its band gap.", "The transition across r²SCAN+rVV10's least direct gap, at Γ, is allowed: its Kane energy 2|p|²/m is 1.21 eV, as a mean over polarisations. That is summed over the 3 transitions within about 0.03 eV of the lowest.", "Up to 13 eV, the mean ε₂, smoothed by 0.1 eV, has peaks of 2.9 at 9.1 eV and 3.6 at 11.3 eV.", "Spin–orbit coupling, which is left out, narrows the band gap by 0.07 eV, and may move the onsets by as much.", "The remaining notes are on the crystal's structure and ground state.", "The crystal's relaxation began in space group Pm with 8 atoms in the primitive cell, and ended within 0.03 Å of the higher symmetry of space group Pm-3m.", "Another structure of this formula, one from Alexandria in space group Cmmm, lies 6 meV per atom below the crystal."]}, "run_times": {"this_property": ["HSE06 single point with band energies (8 atoms, 3×3×3 k-mesh, bands at 6 k-points): 11 s on 16 vCPUs (Intel Xeon).", "r²SCAN+rVV10 single point with independent-particle optics (8 atoms, 54 k-points, 83 bands, k·p interpolation between the k-points): 1.8 min on 4 vCPUs (Intel Xeon).", "r²SCAN+rVV10 single point with independent-particle optics (8 atoms, 54 k-points, 1 k-point for the optics, 27 empty bands): 53 s on 4 vCPUs (Intel Xeon).", "Together these used 13 vCPU-minutes."]}}